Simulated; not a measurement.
{"formula": "C26H36N2O10Zn", "space_group": "C2", "property": "relaxed structure and formation energy", "method": {"name": "r²SCAN+rVV10", "program": "dft", "known_error": "On molecular and organic crystals with hydrogen in our tests, none with a Hubbard U, it put 14 formation energies 0.1 eV per atom below their measured enthalpies, and made volumes 5% too small, on average. Its competing phases and elements may have used any of our builds. Put on one zero, their energies agreed within 0.13 meV per atom in nine of ten, but about one magnetic run in fifty ended in another state."}, "notes": ["The hull is built from a list of measured and predicted phases of these elements, in the same method. Most of those were relaxed by a learned potential and then loosely by DFT, which in a few left the potential's cell as it was.", "The formation energy leaves out zero-point energy, which matters with so much hydrogen, and in our tests those of compounds rich in N–H bonds lay 0.06 to 0.19 eV per atom below their measured enthalpies.", "The cohesive energy is relative to free atoms, and not to free molecules.", "An organic compound can lie far above the hull and still keep, since its bonds change only over high barriers.", "The groups are judged by their atoms' distances, and leave out bonds to metals.", "A label such as H1 counts that element's sites, in the structure's order.", "The formation energy is relative to N₂ molecules, H₂ molecules, hcp Zn, graphite and O₂ molecules.", "Our list of phases has no other structure of this formula, so none was compared.", "In a crystal of molecules, the gap in r²SCAN+rVV10 was typically 35 to 45% narrower than by G₀W₀ in our tests."], "caution": "Some of these results are doubtful; see the notes after them.", "structure": {"cell": {"a": 20.896, "b": 6.318, "c": 10.561, "beta": 104.51}, "sites": [["N", "4c", 0.2046, 0.0249, 0.3275], ["H", "4c", 0.024, 0.4029, 0.1353], ["H", "4c", 0.0388, 0.3409, 0.3788], ["H", "4c", 0.0579, 0.3031, 0.5499], ["H", "4c", 0.0506, 0.9315, 0.3705], ["H", "4c", 0.085, 0.5563, 0.1998], ["H", "4c", 0.068, 0.4715, 0.7921], ["H", "4c", 0.1028, 0.4885, 0.483], ["H", "4c", 0.074, 0.9277, 0.5438], ["H", "4c", 0.1115, 0.1763, 0.2488], ["H", "4c", 0.1253, 0.81, 0.4543], ["H", "4c", 0.1693, 0.1626, 0.5439], ["H", "4c", 0.1677, 0.6466, 0.758], ["H", "4c", 0.1972, 0.8841, 0.3678], ["H", "4c", 0.163, 0.9057, 0.1363], ["H", "4c", 0.1804, 0.91, 0.919], ["H", "4c", 0.2056, 0.1475, 0.1455], ["H", "4c", 0.2185, 0.5889, 0.1098], ["H", "4c", 0.2427, 0.7114, 0.614], ["Zn", "2a", 0, 0.7597, 0], ["C", "4c", 0.0584, 0.0718, 0.884], ["C", "4c", 0.0791, 0.3341, 0.4676], ["C", "4c", 0.0926, 0.9434, 0.4563], ["C", "4c", 0.1144, 0.3858, 0.8113], ["C", "4c", 0.1177, 0.1779, 0.8574], ["C", "4c", 0.1271, 0.1566, 0.4582], ["C", "4c", 0.1536, 0.1815, 0.3349], ["C", "4c", 0.1707, 0.4842, 0.7926], ["C", "4c", 0.189, 0.3937, 0.3401], ["C", "4c", 0.178, 0.0709, 0.883], ["C", "4c", 0.2069, -0.0092, 0.1907], ["C", "4c", 0.2314, 0.3788, 0.8211], ["C", "4c", 0.2344, 0.1709, 0.8663], ["O", "4c", 0.0032, 0.159, 0.8561], ["O", "4c", 0.0446, 0.5426, 0.1288], ["O", "4c", 0.069, 0.8878, 0.9368], ["O", "4c", 0.1618, 0.5649, 0.311], ["O", "4c", 0.2533, 0.3749, 0.3832]], "relaxed_in": "r²SCAN+rVV10", "before_relaxation": {"source": "a measured one from the Crystallography Open Database", "space_group": "C2", "cell": {"a": 21.96, "b": 5.887, "c": 10.731, "beta": 102.46}, "sites": [["N", "4c", 0.1982, 0, 0.3334], ["H", "4c", 0.0108, 0.4522, 0.1471], ["H", "4c", 0.0391, 0.2773, 0.3964], ["H", "4c", 0.0576, 0.2845, 0.5459], ["H", "4c", 0.0693, 0.8555, 0.4163], ["H", "4c", 0.0713, 0.5533, 0.182], ["H", "4c", 0.0787, 0.4654, 0.7839], ["H", "4c", 0.0885, 0.4539, 0.4652], ["H", "4c", 0.0902, 0.8841, 0.5646], ["H", "4c", 0.1138, 0.1599, 0.2693], ["H", "4c", 0.1374, 0.7913, 0.4862], ["H", "4c", 0.1586, 0.1677, 0.5395], ["H", "4c", 0.1637, 0.6452, 0.7388], ["H", "4c", 0.1774, 0.8713, 0.3318], ["H", "4c", 0.1821, 0.9981, 0.1413], ["H", "4c", 0.1855, 0.9396, 0.9257], ["H", "4c", 0.2251, 0.1988, 0.2022], ["H", "4c", 0.2291, 0.6181, 0.1229], ["H", "4c", 0.2385, 0.8766, 0.553], ["Zn", "2a", 0, 0.7804, 0], ["C", "4c", 0.0674, 0.0674, 0.8951], ["C", "4c", 0.0726, 0.3026, 0.4688], ["C", "4c", 0.1034, 0.8944, 0.4852], ["C", "4c", 0.1174, 0.3946, 0.8041], ["C", "4c", 0.1226, 0.1792, 0.8614], ["C", "4c", 0.1243, 0.1325, 0.4671], ["C", "4c", 0.1485, 0.1723, 0.3438], ["C", "4c", 0.1685, 0.503, 0.7774], ["C", "4c", 0.1768, 0.4139, 0.3495], ["C", "4c", 0.1806, 0.0824, 0.8878], ["C", "4c", 0.2168, 0.0382, 0.2101], ["C", "4c", 0.2263, 0.4054, 0.8065], ["C", "4c", 0.2323, 0.1902, 0.8599], ["O", "4c", 0.0142, 0.1421, 0.8547], ["O", "4c", 0.0343, 0.5623, 0.137], ["O", "4c", 0.0788, 0.899, 0.9681], ["O", "4c", 0.1471, 0.559, 0.2783], ["O", "4c", 0.2264, 0.44, 0.423]]}}, "values": {"formation_energy_eV_per_atom": -0.389, "energy_above_hull_meV_per_atom": 132, "cohesive_energy_eV_per_atom": 4.71, "band_gap_eV": 4.08, "gap_is_direct": false, "least_direct_gap_eV": 4.11, "density_g_per_cm3": 1.48, "volume_Å3_per_atom": 9.0, "magnetic_order": "none", "covalent_groups_of_non_metals_per_formula_unit": {"C13H16NO4": 2, "H2O": 2}, "dimensions_of_bonding": 0, "is_polar": true, "nearest_neighbours_Å": {"H–O": 0.98, "N–H": 1.01, "H–C": 1.08, "C–O": 1.22, "C–C": 1.39, "Zn–O": 1.91}, "neighbours": {"N": "1 H at 1.01 Å and 2 C at 1.47 Å (C–N–C 111°)", "H1 and H5": "1 O at 0.98 to 0.99 Å, facing 1 O at 1.65 to 1.74 Å (O–H···O 172 to 174°)", "H2, H3, H4, H6, H7, H8, H9, H10, H11, H12, H14, H15, H16 and H17": "1 C at 1.08 to 1.10 Å", "H13": "1 N at 1.01 Å, facing 1 O at 2.18 Å (N–H···O 141°)", "H18": "1 O at 1.04 Å, facing 1 N at 1.63 Å (O–H···N 132°)", "Zn": "4 O (2 at 1.91 and 2 at 1.99 Å) [ZnO₄, with angles of 93, 105, 109 and 130°]", "C1 and C9": "2 O at 1.22 to 1.31 Å (123° apart) and 1 C at 1.49 to 1.53 Å", "C2 and C3": "3 H at 1.09 Å and 1 C at 1.52 to 1.53 Å", "C4, C8, C10 and C13": "1 H at 1.08 to 1.09 Å and 2 C at 1.39 to 1.40 Å (C–C–C 120 to 121°)", "C5 and C12": "3 C at 1.39 to 1.50 Å", "C6": "1 H at 1.10 Å and 3 C (1 at 1.52, 1 at 1.53 and 1 at 1.55 Å)", "C7": "1 H at 1.10 Å, 1 N at 1.47 Å and 2 C at 1.53 and 1.55 Å", "C11": "2 H at 1.10 Å (107° apart), 1 N at 1.47 Å and 1 C at 1.50 Å (N–C–C 113°)", "O1 and O4": "1 C at 1.22 to 1.25 Å", "O2": "2 H at 0.98 and 0.99 Å (109° apart) and 1 Zn at 1.99 Å", "O3": "1 C at 1.28 Å and 1 Zn at 1.91 Å (C–O–Zn 118°)", "O5": "1 H at 1.04 Å and 1 C at 1.31 Å"}, "lowest_mixture_of_other_formulas": [{"formula": "C", "share_of_atoms": 0.307}, {"formula": "H2O", "space_group": "R-3", "share_of_atoms": 0.28, "formation_energy_eV_per_atom": -1.067, "structure_is_from": "the Materials Project"}, {"formula": "CH4", "space_group": "I-43m", "share_of_atoms": 0.2, "formation_energy_eV_per_atom": -0.258, "structure_is_from": "the Materials Project"}, {"formula": "NH3·H2O", "space_group": "Pbca", "share_of_atoms": 0.187, "formation_energy_eV_per_atom": -0.675}, {"formula": "ZnO", "space_group": "P6_3mc", "share_of_atoms": 0.027, "formation_energy_eV_per_atom": -1.665, "structure_is_from": "the Materials Project"}], "energy_above_that_mixture_meV_per_atom": 132}, "measured": ["The calculation began from the structure of COD 7206611 (Yang et al., CrystEngComm, 2011, doi:10.1039/c1ce05422h)."], "notes_on_the_results": {"notes": ["DFT reaches this structure both by itself and after a learned potential has taken the relaxation's first steps. No distortion of lower symmetry was looked for, except any that an order of spins or orbitals brings, so the crystal may be unstable against one.", "The crystal's relaxation moved far from the starting structure.", "Its cell's b ends 7% longer than in the measured structure from which it began, which is beyond the usual error.", "The strongest bonds, judged by their lengths, form separate ZnC₂₆O₁₀N₂H₃₆ groups, and the shortest contact between those is H–O at 1.65 Å. Between atoms other than H it is O–O at 2.64 Å.", "No moments survive from a start with parallel spins.", "The band gap is indirect, from the zone-boundary point k = (0.5, 0.5, 0) to a point near k = (0, 0.33, 0.5). The least direct gap lies at a point near k = (0.17, 0.43, 0.33). Here k is in the reciprocal axes of the conventional cell."]}, "run_times": {"relaxation_and_ground_state": ["The learned potential PET-MAD, first guess at the structure, which DFT may not use (75 atoms): 34 s on 4 vCPUs (Intel Xeon).", "r²SCAN+rVV10 single point, 2 runs (75 atoms, spin-polarised): 19 s (15 k-points) and 22 s (16 k-points) on 16 vCPUs.", "r²SCAN+rVV10 relaxation, 5 runs (75 atoms): from 13 s (12 k-points, 2 steps) to 66 s (72 k-points, 2 steps) on 16 vCPUs, summing to 3.0 min.", "r²SCAN+rVV10 single point with band energies, 2 runs (75 atoms, 16 k-points): 23 s (bands at 31 k-points) and 32 s (bands at 46 k-points) on 16 vCPUs (AMD EPYC).", "Together these used 76 vCPU-minutes."]}}